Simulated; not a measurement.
{"fragment": "SiH3Cl", "formula": "SiH3Cl", "face": "MnP-type RhSi(011)", "about": "Part of a network of reactions for the thermal atomic layer deposition of RhSi on itself. The slab was cut from the crystal at rev-vdW-DF2's lattice (a = 5.570, b = 3.107, c = 6.393 Å), and is 7.0 Å thick, with its lowest 50% of atoms held and Si outermost. In rev-vdW-DF2 it had the lowest surface energy of 38 endings of 9 low-index faces that aren't polar, each in its smallest cell, at chemical potentials midway between those of the film's equilibria with its two neighbouring solids. In rev-vdW-DF2's tests of this slab with Cl, CO and an adatom, a finer k-mesh than the energies' moved an energy of adsorption by up to 0.02 eV (1.2%), and more held layers by 0.05 eV (3.8%), where the percentages are of those energies' mean size. The film is taken to be this form of the crystal, though it may grow in another, or be amorphous.", "method": "Plane-wave PAW DFT. rev-vdW-DF2 made the structures and vibrations, from starts that learned potentials proposed, and r²SCAN+rVV10, optB88-vdW and RPBE are single points on those structures. optB88-vdW is close kin to rev-vdW-DF2, so their agreement shows little, and RPBE has no dispersion, so it binds large fragments too weakly. A star marks what is adsorbed. Each fragment is alone in its cell on a clean face, where a film that grows is crowded and rough. Energies are electronic, with no zero-point energy unless they say so. The slab is Rh48Si48, with its lowest 48 atoms held, in a cell of 1.58 nm² by 25 Å, with a dipole correction. Its k-mesh is 2×2 shifted for structures and 2×2 shifted for energies, which are extrapolated from a Gaussian smearing of 0.2 eV. Each energy had a search for lower electronic states. rev-vdW-DF2's also tested for a magnet, and the other methods have spin only where it found one. Free molecules and solids were relaxed in rev-vdW-DF2 too, in cells and meshes of their own, and each method has one cutoff for them and the slab. Atoms count as bonded within 1.22 times the sum of their covalent radii plus 0.1 Å, and hollows of different stacking aren't told apart. Wavenumbers are with the slab held still, so by the reduced mass the stretch of a bond to one of its atoms is too low, by up to about half where that atom is much the lighter.", "search": "The learned potential PET-MAD relaxed 40 starts, which were made by bringing the free molecule down onto the face, so a form that lies behind a barrier isn't among them. It then tried 16 changes to the lowest. Another learned potential relaxed 96 more starts. DFT relaxed 5 of the proposed structures.", "known_errors": ["Against 9 binding energies of H, O and small molecules on Ru, Rh and Ir, derived from measurements, the mean absolute error was 0.33 eV (29% of the mean size) in rev-vdW-DF2, 0.49 (43%) in r²SCAN+rVV10, 0.33 (29%) in optB88-vdW and 0.29 (25%) in RPBE. In rev-vdW-DF2, all of them were too strong. RPBE's error is mostly that of NH₃ and two alkanes, which it binds too weakly or not at all. In rev-vdW-DF2, 7 differences between them of over 0.2 eV (0.61 on average) were 25% off, and 100% had the right sign. So rev-vdW-DF2 missed our pass mark (0.2 eV and 25%, with differences under 50% off and 85% right in sign). Trends between faces are barely tested. No measured case had a halogen, a precursor or a large ligand, or was on Mo or a compound.", "A random 75 early fragments were searched again, about three times as hard and from another seed. In rev-vdW-DF2 that found a state over 0.1 eV lower (3% of a mean formation energy) in 6 of them, by at most 0.8 eV. The larger ones among them had had about 50 to 65 starts on PET-MAD, where later ones have 112."], "first_starts_that_became_something_else_on_PET-MAD": {"SiH2Cl* + H*": 3, "SiH3* + Cl*": 1}, "adsorption_energy_eV": {"reaction": "SiH3Cl(g) → SiH3Cl*", "rev-vdW-DF2": -0.61, "r²SCAN+rVV10": -0.69, "optB88-vdW": -0.55, "RPBE": 0.08, "range": "0.77 eV, 160% of their mean size (0.14 eV without RPBE)", "signs": "differ, but only by RPBE's"}, "formation_energy_eV": {"reaction": "SiH4(g) + HCl(g) → SiH3Cl* + H2(g)", "rev-vdW-DF2": -1.37, "r²SCAN+rVV10": -1.48, "optB88-vdW": -1.34, "RPBE": -0.6, "range": "0.88 eV, 73% of their mean size (0.14 eV without RPBE)", "signs": "agree"}, "desorption": {"about": "Whole, by detailed balance with an ideal gas, assuming that every collision sticks with no barrier, on 15 sites a nm². It may react sooner. The adsorbate's atoms vibrate harmonically on a rigid slab, with imaginary modes and those under 50 cm⁻¹ raised to that, which understates the entropy of what is loosely bound.", "°C": [200, 300, 400], "rev-vdW-DF2_zero_point_change_on_adsorbing_eV": -0.01, "free_energy_of_adsorption_at_10_Pa_eV": {"rev-vdW-DF2": [0.55, 0.78, 1.01], "r²SCAN+rVV10": [0.46, 0.7, 0.93], "optB88-vdW": [0.6, 0.84, 1.07]}, "log10_rate_constant_per_s": {"rev-vdW-DF2": [9.8, 10.8, 11.5], "r²SCAN+rVV10": [8.9, 10.1, 10.9], "optB88-vdW": [10.4, 11.3, 11.9], "range": [1.5, 1.2, 1.0]}, "unbound_at_this_structure_or_too_weakly_bound_for_a_rate_in": ["RPBE"]}, "in_rev-vdW-DF2": {"bonded": "Si to 1 Rh; H to 1 Rh", "bonds_to_the_slab_Å": {"Si1–Rh(s)": [2.43], "H4–Rh(s)": [1.66]}, "own_bonds_Å": {"Si1–H2": 1.49, "Si1–H3": 1.5, "Si1–H4": 1.82, "Si1–Cl5": 2.12}, "bader_charge_e": -0.01, "bader_charges_e": {"Si1": 2.27, "H2": -0.65, "H3": -0.64, "H4": -0.24, "Cl5": -0.75}, "work_function_eV": {"clean": 4.84, "with_it": 5.13}, "d_band_centre_of_the_bonded_atoms_when_clean_eV": -2.07, "largest_move_of_a_slab_atom_Å": 0.27, "wavenumbers_cm-1": "24 48 97 110 242 403 459 464 677 755 805 906 1715 2077 2124", "poses_and_their_eV_above_it_on_the_structures_mesh": [["Si to 1 Rh; H to 1 Rh", 0.0], ["H to 1 Rh", 0.15]], "structure_Å": "Si1 0.00 0.00 1.88; H2 0.42 -1.26 2.55; H3 1.19 0.90 1.82; H4 -1.34 -0.94 1.07; Cl5 -1.26 0.98 3.27; Rh(s) -1.13 0.01 -0.27"}, "doubts": ["Some of these results are doubtful; see the notes after them."], "notes_on_the_results": {"doubts": ["In DFT 3 of its 5 starts didn't stay whole, and the lowest of those became SiH2* + Cl* + H*, so this minimum may be a high and short-lived one, whose energy is no guide to how strongly the face binds it."]}, "run_times": ["a search for a fragment's poses with the learned potential PET-MAD (101 atoms): 338 s on 16 vCPUs (AMD EPYC).", "relaxations with a learned potential, and not DFT (101 atoms): 14 s on one shared H100.", "rev-vdW-DF2 relaxation of a slab, 6 runs (96 to 101 atoms): 34 to 423 s each on 16 vCPUs (AMD EPYC).", "rev-vdW-DF2 single point on a slab, with a search for lower electronic states, 3 runs (96 to 101 atoms): 30 to 213 s each on 16 vCPUs (AMD EPYC).", "r²SCAN+rVV10 single point on a slab, with a search for lower electronic states, 2 runs (96 to 101 atoms): 138 to 205 s each on 16 vCPUs (AMD EPYC).", "optB88-vdW single point on a slab, with a search for lower electronic states, 2 runs (96 to 101 atoms): 26 to 30 s each on 16 vCPUs (AMD EPYC).", "RPBE single point on a slab, with a search for lower electronic states, 2 runs (96 to 101 atoms): 19 to 47 s each on 16 vCPUs (AMD EPYC).", "rev-vdW-DF2 force constants of an adsorbate by finite differences in the DFT code (101 atoms): 827 s on 16 vCPUs (AMD EPYC)."]}